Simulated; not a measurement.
{"formula": "Cu6FeTiSe8", "space_group": "P-42m", "property": "plasma frequency and Fermi velocity", "method": {"name": "r²SCAN", "program": "The DFT code and BoltzTraP2 26.3.1", "known_error": "In our tests on 28 metals, its plasma frequencies missed the measured ones by 13% in the median and were mostly too high, most of all in the magnets Fe and FeSn, at 1.7 and 2.6 times the measured."}, "notes": ["BoltzTraP2 interpolated the bands from 405 irreducible k-points. The sums over the Fermi surface are at 300 K, without spin–orbit coupling. The plasma frequency is Drude's, unscreened. All electrons are taken to have one mean free path λ, which isn't calculated. Correlations that make electrons heavier are left out.", "These are the figures of the magnetic order that is given, and can change much with that order.", "The remaining notes are on the crystal's structure and ground state.", "Without a U, r²SCAN can turn an insulating sulfide or selenide with moments into a metal, as r²SCAN did GaV₄S₈ in our tests, though most such metals had no gap in HSE06 either.", "r²SCAN can give a metal moments that are too large, or that the real one lacks, and can choose the wrong order."], "structure": {"cell": {"a": 5.602, "c": 11.108}, "sites": [["Cu", "2e", 0.5, 0, 0], ["Cu", "2f", 0.5, 0, 0.5], ["Cu", "2g", 0, 0, 0.2467], ["Fe", "1a", 0, 0, 0], ["Ti", "1c", 0, 0, 0.5], ["Se", "4n", 0.2451, 0.2451, 0.1207], ["Se", "4n", 0.2487, 0.2487, 0.626]], "relaxed_in": "r²SCAN", "starting_structure": "a calculated one, made by putting other elements into a structure from the Materials Project or the Crystallography Open Database and relaxing it with the learned potential PET-OMat"}, "values": {"plasma_frequency_eV": 1.27, "rms_fermi_velocity_1e5_m_per_s": 1.81, "resistivity_times_mean_free_path_1e-16_ohm_m2": 59.9, "lowest_plasma_frequency_eV": 1.1, "highest_plasma_frequency_eV": 1.35, "resistivity_times_mean_free_path_along_best_axis_1e-16_ohm_m2": 53.5, "resistivity_times_mean_free_path_along_worst_axis_1e-16_ohm_m2": 78.8, "spin_polarisation_of_current_percent": 55}, "ground_state": {"method": "r²SCAN", "program": "dft", "energy_above_hull_meV_per_atom": 0, "magnetic_order": "ferromagnetic"}, "notes_on_the_results": {"notes": ["The plasma frequency is 1.35 eV in the ab plane and 1.10 along c, with a root mean square of 1.27.", "The resistivity times λ is 53.5 × 10⁻¹⁶ Ω m² in the ab plane and 78.8 along c, with a harmonic mean of 59.9.", "The mean plasma frequency is 1.12 eV for the majority spin and 0.60 eV for the minority spin, which add in squares. In these sums the two spins have 0.34 and 0.07 states per eV and atom, with root-mean-square velocities of 1.75 and 2.07 × 10⁵ m/s. With one relaxation time, the current's spin polarisation is 55%, in favour of the majority spin."]}, "run_times": {"this_property": ["r²SCAN single point with band energies, 8 runs (16 atoms, 576 k-points, spin-polarised): from 66 s (bands at 32 k-points) to 3.5 min (bands at 320 k-points) on 16 vCPUs (AMD EPYC), summing to 18 min.", "BoltzTraP2, band interpolation and Boltzmann transport, 4 runs (16 atoms): from 3 s (13 bands, 32 irreducible k-points) to 4 s (15 bands, 405 irreducible k-points) on 4 vCPUs (Intel Xeon), summing to 13 s.", "Together these used 4.8 vCPU-hours."]}}